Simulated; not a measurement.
{"series": "H₂ through sheets with no defect", "what_changes": "the sheet", "about": "These values are gathered from the members' own records, and the series may have further members that aren't given here. A pair of members is compared in the methods that have both. The methods disagree on it if two put it in opposite orders, each by more than any stated margin, and it's otherwise too close to tell if one is within that margin. Signs are counted likewise. A percentage is null where the mean size is within the margin. Agreement between methods doesn't show that they're right.", "quantities": [{"quantity": "the highest saddle on the lowest way through that was found, over the free gas and the empty sheet (negative where it's no barrier to a molecule that comes from the gas), in eV", "methods_and_checks": ["Plane-wave PAW DFT in VASP 6.6.1, on a neutral, free-standing sheet. r²SCAN+rVV10 (in TaS₂ and NbS₂, rev-vdW-DF2) relaxed the minima and paths, which the learned potential PET-MAD-S 1.6 proposed, and the other functionals are single points at its structures. Energies are static, with no zero-point terms. This kind missed four of its five marks against measurements, in r²SCAN+rVV10, one of them only for want of two rates. The barriers out of bilayer silica's cage for Ar, Kr and Xe are 1% under, 11% over and 22% over those that we infer from release temperatures on Ru (Zhong et al., Adv. Funct. Mater. 29, 1806583), so their rise from Ar to Xe is 57% too steep. Ten wells on graphene are 19% deeper in all than values scaled from graphite's, and neon's twice as deep. Three wells' heights are within 4%. Of twelve measured limits on rates through perfect sheets, ten are met, and for two we have no rate. We found no measured barrier for a known vacancy, boundary or hole, so those are unchecked. The search can miss a lower path or minimum. Eight random cases were searched again, harder and from another seed: seven gave the same within 2 meV, and one a top 16% higher. In cells 1.8 times as large, three cases on graphene and h-BN had tops and wells within 7%. The other functionals are at the main one's lattice constant, so part of their spread is strain. In graphene and h-BN, RPBE gains about 0.8 eV for each Å by which the sheet's bonds lengthen in all, which can be most of a low barrier, and rev-vdW-DF2 a third of that. On the chalcogenides that turns the relaxations' noise into up to 0.01 eV, or all of helium's well. "], "members": [{"member": "graphene", "note": "There is no barrier to give, as the learned potential found no way on which the gas came through whole and left the sheet's atoms in their places. DFT didn't test that."}, {"member": "hexagonal bilayer SiO₂", "r²SCAN+rVV10": 0.164, "HSE06+D3(BJ)": 0.185, "rev-vdW-DF2": 0.206, "RPBE+D3(0)": 0.173}, {"member": "monolayer 1H-MoSe₂", "note": "There is no barrier to give, as the learned potential found no way on which the gas came through whole and left the sheet's atoms in their places. DFT didn't test that."}, {"member": "monolayer 1H-MoS₂", "note": "In r²SCAN+rVV10 the cell's moment at the top isn't that of the empty sheet and the free gas, so the top and any rate assume that the spin changes freely on the way. The gas bonds to the opening on its way, so it may stay there, and block it or react further, instead of passing. On the way one of the gas's own bonds stretches to 4.3 Å, and then forms again. The search met a minimum in which the gas has broken, 2.86 eV over the free gas in r²SCAN+rVV10, which includes any change in the sheet's own form.", "r²SCAN+rVV10": 4.31, "HSE06+D3(BJ)": 4.06, "rev-vdW-DF2": 4.36, "RPBE+D3(0)": 4.34}, {"member": "monolayer 1H-MoTe₂", "note": "There is no barrier to give, as no path gave a reliable top. On the quicker settings the roughly relaxed images of one rise to about +3.69 eV from the free gas, though they may have skipped a higher point, or lie over a lower way."}, {"member": "monolayer 1H-TaS₂", "note": "There is no barrier to give, as the learned potential found no way on which the gas came through whole and left the sheet's atoms in their places. DFT didn't test that. The search met a minimum in which the gas has broken, 0.95 eV under the free gas in rev-vdW-DF2, which includes any change in the sheet's own form. The barrier to that wasn't calculated."}, {"member": "monolayer 1H-WSe₂", "note": "There is no barrier to give, as no path gave a reliable top. On the quicker settings the roughly relaxed images of one rise to about +4.63 eV from the free gas, though they may have skipped a higher point, or lie over a lower way."}, {"member": "monolayer 1H-WS₂", "note": "In r²SCAN+rVV10 the cell's moment at the top isn't that of the empty sheet and the free gas, so the top and any rate assume that the spin changes freely on the way. The gas bonds to the opening on its way, so it may stay there, and block it or react further, instead of passing. On the way one of the gas's own bonds stretches to 4.2 Å, and then forms again. The search met a minimum in which the gas has broken, 2.95 eV over the free gas in r²SCAN+rVV10, which includes any change in the sheet's own form.", "r²SCAN+rVV10": 5.3, "HSE06+D3(BJ)": 5.15, "rev-vdW-DF2": 5.31, "RPBE+D3(0)": 5.28}, {"member": "monolayer 1T-PtSe₂", "note": "There is no barrier to give, as the learned potential found no way on which the gas came through whole and left the sheet's atoms in their places. DFT didn't test that."}, {"member": "monolayer InSe", "r²SCAN+rVV10": 1.7, "HSE06+D3(BJ)": 1.61, "rev-vdW-DF2": 1.69, "RPBE+D3(0)": 1.78}, {"member": "monolayer h-BN", "note": "There is no barrier to give, as the learned potential found no way on which the gas came through whole and left the sheet's atoms in their places. DFT didn't test that."}], "agreement": {"margin": 0.05, "all methods": {"on_each_member's_sign": {"agree": 4, "disagree": 0}, "on_each_pair's_order": {"agree": 6, "disagree": 0}}, "HSE06+D3(BJ) against r²SCAN+rVV10": {"on_each_member's_sign": {"agree": 4, "disagree": 0}, "on_each_pair's_order": {"agree": 6, "disagree": 0}, "mean_difference": -0.117, "mean_absolute_difference_as_percent_of_the_mean_size": 4.5, "mean_absolute_difference_in_changes_between_members_as_percent_of_their_mean_size": 4.8}, "rev-vdW-DF2 against r²SCAN+rVV10": {"on_each_member's_sign": {"agree": 4, "disagree": 0}, "on_each_pair's_order": {"agree": 6, "disagree": 0}, "mean_difference": 0.023, "mean_absolute_difference_as_percent_of_the_mean_size": 1.0, "mean_absolute_difference_in_changes_between_members_as_percent_of_their_mean_size": 1.2}, "RPBE+D3(0) against r²SCAN+rVV10": {"on_each_member's_sign": {"agree": 4, "disagree": 0}, "on_each_pair's_order": {"agree": 6, "disagree": 0}, "mean_difference": 0.0248, "mean_absolute_difference_as_percent_of_the_mean_size": 1.2, "mean_absolute_difference_in_changes_between_members_as_percent_of_their_mean_size": 1.8}}}, {"quantity": "the lowest unbonded minimum that was found at the opening before any hump of the way through, from above, over the free gas and the empty sheet (negative where it binds), in eV", "methods_and_checks": ["Plane-wave PAW DFT in VASP 6.6.1, on a neutral, free-standing sheet. r²SCAN+rVV10 (in TaS₂ and NbS₂, rev-vdW-DF2) relaxed the minima and paths, which the learned potential PET-MAD-S 1.6 proposed, and the other functionals are single points at its structures. Energies are static, with no zero-point terms. This kind missed four of its five marks against measurements, in r²SCAN+rVV10, one of them only for want of two rates. The barriers out of bilayer silica's cage for Ar, Kr and Xe are 1% under, 11% over and 22% over those that we infer from release temperatures on Ru (Zhong et al., Adv. Funct. Mater. 29, 1806583), so their rise from Ar to Xe is 57% too steep. Ten wells on graphene are 19% deeper in all than values scaled from graphite's, and neon's twice as deep. Three wells' heights are within 4%. Of twelve measured limits on rates through perfect sheets, ten are met, and for two we have no rate. We found no measured barrier for a known vacancy, boundary or hole, so those are unchecked. The search can miss a lower path or minimum. Eight random cases were searched again, harder and from another seed: seven gave the same within 2 meV, and one a top 16% higher. In cells 1.8 times as large, three cases on graphene and h-BN had tops and wells within 7%. The other functionals are at the main one's lattice constant, so part of their spread is strain. In graphene and h-BN, RPBE gains about 0.8 eV for each Å by which the sheet's bonds lengthen in all, which can be most of a low barrier, and rev-vdW-DF2 a third of that. On the chalcogenides that turns the relaxations' noise into up to 0.01 eV, or all of helium's well. "], "members": [{"member": "graphene", "r²SCAN+rVV10": -0.047, "HSE06+D3(BJ)": -0.062, "rev-vdW-DF2": -0.057, "RPBE+D3(0)": -0.064}, {"member": "hexagonal bilayer SiO₂", "r²SCAN+rVV10": -0.045, "HSE06+D3(BJ)": -0.062, "rev-vdW-DF2": -0.06, "RPBE+D3(0)": -0.079}, {"member": "monolayer 1H-MoSe₂", "r²SCAN+rVV10": -0.03, "HSE06+D3(BJ)": -0.059, "rev-vdW-DF2": -0.046, "RPBE+D3(0)": -0.06}, {"member": "monolayer 1H-MoS₂", "r²SCAN+rVV10": -0.034, "HSE06+D3(BJ)": -0.071, "rev-vdW-DF2": -0.047, "RPBE+D3(0)": -0.057}, {"member": "monolayer 1H-MoTe₂", "r²SCAN+rVV10": -0.029, "HSE06+D3(BJ)": -0.049, "rev-vdW-DF2": -0.046, "RPBE+D3(0)": -0.062}, {"member": "monolayer 1H-TaS₂", "rev-vdW-DF2": -0.05, "optB86b-vdW": -0.069, "RPBE+D3(0)": -0.066}, {"member": "monolayer 1H-WSe₂", "r²SCAN+rVV10": -0.034, "HSE06+D3(BJ)": -0.051, "rev-vdW-DF2": -0.063, "RPBE+D3(0)": -0.083}, {"member": "monolayer 1H-WS₂", "r²SCAN+rVV10": -0.034, "HSE06+D3(BJ)": -0.065, "rev-vdW-DF2": -0.053, "RPBE+D3(0)": -0.069}, {"member": "monolayer 1T-PtSe₂", "r²SCAN+rVV10": -0.027, "HSE06+D3(BJ)": -0.066, "rev-vdW-DF2": -0.037, "RPBE+D3(0)": -0.05}, {"member": "monolayer InSe", "r²SCAN+rVV10": -0.032, "HSE06+D3(BJ)": -0.068, "rev-vdW-DF2": -0.038, "RPBE+D3(0)": -0.046}, {"member": "monolayer h-BN", "r²SCAN+rVV10": -0.043, "HSE06+D3(BJ)": -0.056, "rev-vdW-DF2": -0.052, "RPBE+D3(0)": -0.059}], "agreement": {"margin": 0.02, "all methods": {"on_each_member's_sign": {"agree": 11, "disagree": 0}, "on_each_pair's_order": {"agree": 0, "disagree": 0, "too_close_to_tell": 55}}, "RPBE+D3(0) against rev-vdW-DF2": {"on_each_member's_sign": {"agree": 11, "disagree": 0}, "on_each_pair's_order": {"agree": 4, "disagree": 0, "too_close_to_tell": 51}, "mean_difference": -0.0133, "mean_absolute_difference_as_percent_of_the_mean_size": 26.6, "mean_absolute_difference_in_changes_between_members_as_percent_of_their_mean_size": null}, "r²SCAN+rVV10 against rev-vdW-DF2": {"on_each_member's_sign": {"agree": 10, "disagree": 0}, "on_each_pair's_order": {"agree": 0, "disagree": 0, "too_close_to_tell": 45}, "mean_difference": 0.0144, "mean_absolute_difference_as_percent_of_the_mean_size": 28.9, "mean_absolute_difference_in_changes_between_members_as_percent_of_their_mean_size": null}, "HSE06+D3(BJ) against rev-vdW-DF2": {"on_each_member's_sign": {"agree": 10, "disagree": 0}, "on_each_pair's_order": {"agree": 0, "disagree": 0, "too_close_to_tell": 45}, "mean_difference": -0.011, "mean_absolute_difference_as_percent_of_the_mean_size": 26.9, "mean_absolute_difference_in_changes_between_members_as_percent_of_their_mean_size": null}}}]}